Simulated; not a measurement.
{"series": "Selective deposition: a molecule's loss from a layer of each inhibitor on bare Cu(111), by heat", "what_changes": "the inhibitor", "about": "These values are gathered from the members' own records, and the series may have further members that aren't given here. A pair of members is compared in the methods that have both. The methods disagree on it if two put it in opposite orders, each by more than any stated margin, and it's otherwise too close to tell if one is within that margin. Signs are counted likewise. A percentage is null where the mean size is within the margin. Agreement between methods doesn't show that they're right.", "quantities": [{"quantity": "the energy of the fastest reaction's top, from the reactants, in eV", "methods_and_checks": ["Each member is the first loss from one small, full layer, of a molecule from its better-held half (or of the nearest pairs, for a disulfide). A molecule's going back as it came is left out of the losses by heat. Which sorts were searched depends on what lies near those molecules, such as a proton of the face's, so a difference between members may be their packings' doing. A lower path, or another reaction altogether, may exist. Plane-wave PAW DFT on slabs in the DFT code. Learned potentials proposed the structures, r²SCAN+rVV10 converged them, and any other method is a single point on those. Energies have no zero-point terms. The fastest of the searched reactions is taken for each member, by transition-state theory at 250 °C and 10 Pa, so its sort can change along the series. No rate can exceed the gas's collisions with a site. A star marks what is bound to the surface, and an amorphous face is one small patch, whose sites may not be typical. A product can fall back until its by-product leaves, or until a further step uses it up, which is assumed to take a second. An H atom that splits off an arriving molecule on a metal is assumed not to return. This method's transition states missed our check against measurements: r²SCAN+rVV10 put 18 of 19, mostly of small molecules on silicon and metals, lower against the gas than experiments do, and was off by 0.38 eV on average (76% of their mean size, or 3.7 decades in a rate at 250 °C), and rev-vdW-DF2 by 0.30 eV (59%). A second check judged r²SCAN+rVV10's mean errors by pass marks that we fixed beforehand. Its measurements are mostly of small molecules, and its desorptions mostly of weakly bound ones, near 200 K. The 55 free-energy barriers to desorption from metals were 22% off, mostly too high, which passes, but is no better than guessing one value for all (rev-vdW-DF2 was 30% off, mostly too low, and misses). Without Au and Ag r²SCAN+rVV10's error is 32%, which would miss. The 31 on bare oxides and graphite were 18% off, which passes (rev-vdW-DF2 was 29% off, and misses). The 20 prefactors of desorption were 1.5 decades off, mostly too high, which only just passes, but is no better than guessing one value for all. The 16 free-energy barriers to a first reaction on metals were 26% off, mostly too low, which misses (rev-vdW-DF2 was 26% off, mostly too low, and misses). The 14 free-energy barriers to a layer's decomposition on metals were 51% off, mostly too high, which misses, and is no better than guessing one value for all (rev-vdW-DF2 was 50% off, and misses). The worst was four times too high, in a perfect layer that left its fragments no free site, and 3 more layers gave no value. The 10 chances that a precursor reacts at a collision were 4.2 decades off, too high in 8, which misses, and is no better than guessing one value for all (rev-vdW-DF2 was 4.0 decades off, too high in 8, and misses). About half of those references are our estimates from the dose that saturates a face, whereas the calculation is for its best site. The 12 chances that H₂ or CH₄ reacts at a collision with a metal were 1.6 decades off, too high in 12, which passes (rev-vdW-DF2 was 1.0 decades off, too high in 10, and passes). The 43 full layers' densities were 27% off, which misses. On metals the outcome was right for 42 of 43 molecules that react on heating, and 18 of 27 that leave whole, which misses. Another 5 of its slowest cases hadn't ended. No rate was checked for a precursor of Mo, Ru or Hf, on a native oxide, or for any precursor on a layer. These are calculated steps on ideal slabs, and no forecast of whether or where a film grows, even where the methods agree. A rule that we built on such steps called 22 of 50 published cases of selective deposition rightly (44%), where always saying “no selectivity” gets 25."], "members": [{"member": "AcOH [acetic acid]", "note": "C₂H₃O₂* → C₂H₃O* + O*. Its cell is the wider one. This scission counts as the fastest, as its top is crossed far more often than any other loss is completed. In C₂H₃O₂* → C₂H₃O* + O* nothing was followed to the gas. Its products lie where the path ended, which may be far above their lowest places. So the molecule may decompose nearly as fast as it crosses that top. An acid's layer on a metal may also decompose by C–H scission, which wasn't searched, and so may go far sooner than this. At the top of C₂H₃O₂* → CH₃* + CO₂ one of the face's Cu atoms is pulled 3.0 Å out of it. The top's energy includes that, so it isn't the reaction's on a flat face.", "r²SCAN+rVV10": 2.34, "rev-vdW-DF2": 2.34, "optB88-vdW": 2.38}, {"member": "BuNH₂ [butylamine]", "note": "C₄H₁₀N* → C₄H₉N + H*. In r²SCAN+rVV10 its products lie 0.41 eV above that top, which can matter more to its rate. Its cell is the wider one. In C₄H₁₀N* → C₄H₉* + HN* nothing was followed to the gas. Its products lie where the path ended, which may be far above their lowest places. So the molecule may decompose nearly as fast as it crosses that top.", "r²SCAN+rVV10": 1.14, "rev-vdW-DF2": 1.11, "optB88-vdW": 1.16}, {"member": "BuPO₃H₂ [butylphosphonic acid]", "note": "C₄H₁₀O₃P* → C₄H₁₀O₂P* + O*. Its cell is the wider one. In C₄H₁₀O₃P* → C₄H₁₀O₂P* + O* nothing was followed to the gas. Its products lie where the path ended, which may be far above their lowest places. So the molecule may decompose nearly as fast as it crosses that top. In C₄H₁₀O₃P* → C₄H₉* + HO₃P* nothing was followed to the gas. Its products lie where the path ended, which may be far above their lowest places. So the molecule may decompose nearly as fast as it crosses that top. An acid's layer on a metal may also decompose by C–H scission, which wasn't searched, and so may go far sooner than this. At the top of C₄H₁₀O₃P* → C₄H₉* + HO₃P* one of the face's Cu atoms is pulled 2.8 Å out of it. The top's energy includes that, so it isn't the reaction's on a flat face.", "r²SCAN+rVV10": 2.35, "rev-vdW-DF2": 2.26, "optB88-vdW": 2.34}, {"member": "BuSH [butanethiol]", "note": "C₄H₉S* → C₄H₉* + S*. Its cell is the wider one. This scission counts as the fastest, as its top is crossed far more often than any other loss is completed. In C₄H₉S* → C₄H₉* + S* nothing was followed to the gas. Its products lie where the path ended, which may be far above their lowest places. So the molecule may decompose nearly as fast as it crosses that top.", "r²SCAN+rVV10": 1.55, "rev-vdW-DF2": 1.43, "optB88-vdW": 1.41}, {"member": "CF₃COOH [trifluoroacetic acid]", "note": "C₂F₃O₂* → C₂F₃O* + O*. Its cell is the wider one. This scission counts as the fastest, as its top is crossed far more often than any other loss is completed. In C₂F₃O₂* → C₂F₃O* + O* nothing was followed to the gas. Its products lie where the path ended, which may be far above their lowest places. So the molecule may decompose nearly as fast as it crosses that top. An acid's layer on a metal may also decompose by C–F scission, which wasn't searched, and so may go far sooner than this.", "r²SCAN+rVV10": 2.3, "rev-vdW-DF2": 2.3, "optB88-vdW": 2.33}, {"member": "CF₃C₂H₄SH [3,3,3-trifluoropropanethiol]", "note": "C₃H₄F₃S* → C₃H₄F₃* + S*. Its cell is the wider one. In C₃H₄F₃S* → C₃H₄F₃* + S* nothing was followed to the gas. Its products lie where the path ended, which may be far above their lowest places. So the molecule may decompose nearly as fast as it crosses that top.", "r²SCAN+rVV10": 1.54, "rev-vdW-DF2": 1.43, "optB88-vdW": 1.4}, {"member": "EtI [iodoethane]", "note": "C₂H₅* → C₂H₄ + H*. Its cell is the wider one.", "r²SCAN+rVV10": 0.78, "rev-vdW-DF2": 0.77, "optB88-vdW": 0.82}, {"member": "EtOH [ethanol]", "note": "C₂H₅O* → C₂H₄O + H*. Its cell is the wider one. In C₂H₅O* → C₂H₅* + O* nothing was followed to the gas. Its products lie where the path ended, which may be far above their lowest places. So the molecule may decompose nearly as fast as it crosses that top.", "r²SCAN+rVV10": 1.1, "rev-vdW-DF2": 1.02, "optB88-vdW": 1.06}, {"member": "Et₂S [diethyl sulfide]", "note": "C₄H₉S* → C₄H₈S + H*. In r²SCAN+rVV10 its products lie 0.26 eV above that top, which can matter more to its rate. Its cell is the wider one. Its molecules also rest on the face by a fully bonded N, O or S. Scissions at that atom weren't searched, so the layer may go far sooner than this.", "r²SCAN+rVV10": 1.18, "rev-vdW-DF2": 1.18, "optB88-vdW": 1.29}, {"member": "Et₂S₂ [diethyl disulfide]", "note": "C₂H₅S* → C₂H₅* + S*. Its cell is the wider one. In C₂H₅S* → C₂H₅* + S* nothing was followed to the gas. Its products lie where the path ended, which may be far above their lowest places. So the molecule may decompose nearly as fast as it crosses that top.", "r²SCAN+rVV10": 1.16, "rev-vdW-DF2": 1.14, "optB88-vdW": 1.16}, {"member": "HCOOH [formic acid]", "note": "CHO₂* → H* + CO₂. A stretch of its way has no located saddle, and a higher one may lie there. Its cell is the wider one.", "r²SCAN+rVV10": 0.96, "rev-vdW-DF2": 0.86, "optB88-vdW": 0.91}, {"member": "HexSH [hexanethiol]", "note": "C₆H₁₃S* → C₆H₁₃* + S*. Its cell is the wider one. In C₆H₁₃S* → C₆H₁₃* + S* nothing was followed to the gas. Its products lie where the path ended, which may be far above their lowest places. So the molecule may decompose nearly as fast as it crosses that top.", "r²SCAN+rVV10": 1.56, "rev-vdW-DF2": 1.43, "optB88-vdW": 1.4}, {"member": "MeSH [methanethiol]", "note": "CH₃S* → CH₃* + S*. Its cell is the wider one. In CH₃S* → CH₃* + S* nothing was followed to the gas. Its products lie where the path ended, which may be far above their lowest places. So the molecule may decompose nearly as fast as it crosses that top.", "r²SCAN+rVV10": 1.35, "rev-vdW-DF2": 1.27, "optB88-vdW": 1.28}, {"member": "MeSO₃H [methanesulfonic acid]", "note": "CH₃O₃S* → CH₃O₂S* + O*. Its cell is the wider one. In CH₃O₃S* → CH₃O₂S* + O* nothing was followed to the gas. Its products lie where the path ended, which may be far above their lowest places. So the molecule may decompose nearly as fast as it crosses that top. In CH₃O₃S* → CH₃* + O₃S* nothing was followed to the gas. Its products lie where the path ended, which may be far above their lowest places. So the molecule may decompose nearly as fast as it crosses that top. An acid's layer on a metal may also decompose by C–H scission, which wasn't searched, and so may go far sooner than this.", "r²SCAN+rVV10": 1.83, "rev-vdW-DF2": 1.58, "optB88-vdW": 1.56}, {"member": "OctPO₃H₂ [octylphosphonic acid]", "note": "2 PC₈H₁₈O₃* → PC₈H₁₈O₂* + PC₈H₁₇O₃* + HO*. Its cell is the wider one. In 2 PC₈H₁₈O₃* → PC₈H₁₈O₂* + PC₈H₁₇O₃* + HO* nothing was followed to the gas. Its products lie where the path ended, which may be far above their lowest places. So the molecule may decompose nearly as fast as it crosses that top. In C₈H₁₈O₃P* → C₈H₁₇* + HO₃P* nothing was followed to the gas. Its products lie where the path ended, which may be far above their lowest places. So the molecule may decompose nearly as fast as it crosses that top. An acid's layer on a metal may also decompose by C–H scission, which wasn't searched, and so may go far sooner than this. At the top of C₈H₁₈O₃P* → C₈H₁₇* + HO₃P* one of the face's Cu atoms is pulled 2.3 Å out of it. The top's energy includes that, so it isn't the reaction's on a flat face.", "r²SCAN+rVV10": 2.62, "rev-vdW-DF2": 2.6, "optB88-vdW": 2.68}, {"member": "OctSH [1-octanethiol]", "note": "C₈H₁₇S* → C₈H₁₇* + S*. Its cell is the wider one. In C₈H₁₇S* → C₈H₁₇* + S* nothing was followed to the gas. Its products lie where the path ended, which may be far above their lowest places. So the molecule may decompose nearly as fast as it crosses that top.", "r²SCAN+rVV10": 1.56, "rev-vdW-DF2": 1.43, "optB88-vdW": 1.4}, {"member": "PhCOOH [benzoic acid]", "note": "C₇H₅O₂* → C₇H₅O* + O*. Its cell is the wider one. In C₇H₅O₂* → C₇H₅O* + O* nothing was followed to the gas. Its products lie where the path ended, which may be far above their lowest places. So the molecule may decompose nearly as fast as it crosses that top. An acid's layer on a metal may also decompose by C–H scission, which wasn't searched, and so may go far sooner than this.", "r²SCAN+rVV10": 2.35, "rev-vdW-DF2": 2.35, "optB88-vdW": 2.38}, {"member": "PhPO₃H₂ [phenylphosphonic acid]", "note": "2 PC₆H₆O₃* → PC₆H₆O₂* + PC₆H₅O₃* + HO*. Its cell is the wider one. In 2 PC₆H₆O₃* → PC₆H₆O₂* + PC₆H₅O₃* + HO* nothing was followed to the gas. Its products lie where the path ended, which may be far above their lowest places. So the molecule may decompose nearly as fast as it crosses that top. An acid's layer on a metal may also decompose by C–H scission, which wasn't searched, and so may go far sooner than this.", "r²SCAN+rVV10": 2.5, "rev-vdW-DF2": 2.53, "optB88-vdW": 2.65}, {"member": "PhSH [benzenethiol]", "note": "2 C₆H₅S* → (C₆H₅S)₂. Its top is no saddle, but a structure on the way that stands in for one, so it's rough. In r²SCAN+rVV10 its products lie 0.67 eV above that top, which can matter more to its rate. Its cell is the wider one. The layer is crowded, in that its weakest molecule gains 0.5 eV less than a lone one in r²SCAN+rVV10. Any one molecule's loss can relieve that, so a fast loss may only thin the layer.", "r²SCAN+rVV10": 1.97, "rev-vdW-DF2": 1.6, "optB88-vdW": 1.56}, {"member": "Si(nBu)(OH)₃ [butyltrihydroxysilane]", "note": "C₄H₁₁O₃Si* → C₄H₉* + H₂O₃Si*. Its cell is the wider one. In C₄H₁₁O₃Si* → C₄H₉* + H₂O₃Si* nothing was followed to the gas. Its products lie where the path ended, which may be far above their lowest places. So the molecule may decompose nearly as fast as it crosses that top. ", "r²SCAN+rVV10": 2.95, "rev-vdW-DF2": 2.89, "optB88-vdW": 2.92}, {"member": "Si(nPr)Cl₃ [trichloro(propyl)silane]", "note": "C₃H₇Cl₂Si* → C₃H₇* + Cl₂Si*. Its top has no imaginary vibration among the atoms that were moved, so it's very flat, or needs more of the face to move. Its cell is the wider one. In C₃H₇Cl₂Si* → C₃H₇* + Cl₂Si* nothing was followed to the gas. Its products lie where the path ended, which may be far above their lowest places. So the molecule may decompose nearly as fast as it crosses that top.", "r²SCAN+rVV10": 1.55, "rev-vdW-DF2": 1.49, "optB88-vdW": 1.53}, {"member": "SiH₃(nBu) [butylsilane]", "note": "SiC₄H₁₁* → C₄H₉* + SiH* + H*. A stretch of its way has no located saddle, and a higher one may lie there. Bonds other than its own changed too, and the energies include that. Its cell is the wider one. In SiC₄H₁₁* → C₄H₉* + SiH* + H* nothing was followed to the gas. Its products lie where the path ended, which may be far above their lowest places. So the molecule may decompose nearly as fast as it crosses that top. At the top of SiC₄H₁₁* → C₄H₉* + SiH* + H* one of the face's Cu atoms is pulled 2.1 Å out of it. The top's energy includes that, so it isn't the reaction's on a flat face.", "r²SCAN+rVV10": 2.23, "rev-vdW-DF2": 2.02, "optB88-vdW": 2.04}, {"member": "SiMe₂(nBu)(NMe₂) [butyl(dimethylamino)dimethylsilane]", "note": "C₈H₂₀NSi* → CH₂* + C₇H₁₈NSi*. Its top is the highest structure on the lowest way through all that DFT's search calculated, and may be no true saddle. Its top has no imaginary vibration among the atoms that were moved, so it's very flat, or needs more of the face to move. Its cell is the wider one. In C₈H₂₀NSi* → CH₂* + C₇H₁₈NSi* nothing was followed to the gas. Its products were reached by no joined path, and may still lie far above their lowest places. So the molecule may decompose nearly as fast as it crosses that top. Only the scission of one of each molecule's Si–C bonds was searched. Its other bonds may part far sooner.", "r²SCAN+rVV10": 1.42, "rev-vdW-DF2": 1.37, "optB88-vdW": 1.4}, {"member": "SiMe₂(nOct)(NMe₂) [(dimethylamino)dimethyl(octyl)silane]", "note": "C₁₂H₂₈NSi* → CH₂* + C₁₁H₂₆NSi*. The path rises to its products with no saddle. Its cell is the wider one. In C₁₂H₂₈NSi* → CH₂* + C₁₁H₂₆NSi* nothing was followed to the gas. Its products lie where the path ended, which may be far above their lowest places. So the molecule may decompose nearly as fast as it crosses that top. Only the scission of one of each molecule's Si–C bonds was searched. Its other bonds may part far sooner. "}, {"member": "ethanedithiol [1,2-ethanedithiol]", "note": "C₂H₅S₂* → C₂H₅S* + S*. Its cell is the wider one. This scission counts as the fastest, as its top is crossed far more often than any other loss is completed. The layer is crowded, in that its weakest molecule gains 0.3 eV less than a lone one in r²SCAN+rVV10. Any one molecule's loss can relieve that, so a fast loss may only thin the layer. In C₂H₅S₂* → C₂H₅S* + S* nothing was followed to the gas. Its products lie where the path ended, which may be far above their lowest places. So the molecule may decompose nearly as fast as it crosses that top. At the top of C₂H₅S₂* → C₂H₅S* + S* one of the face's Cu atoms is pulled 1.6 Å out of it. The top's energy includes that, so it isn't the reaction's on a flat face.", "r²SCAN+rVV10": 1.26, "rev-vdW-DF2": 1.08, "optB88-vdW": 0.99}, {"member": "iPrOH [isopropanol]", "note": "C₃H₇O* → C₃H₆O + H*. Its cell is the wider one. In C₃H₇O* → C₃H₇* + O* nothing was followed to the gas. Its products lie where the path ended, which may be far above their lowest places. So the molecule may decompose nearly as fast as it crosses that top.", "r²SCAN+rVV10": 1.18, "rev-vdW-DF2": 1.12, "optB88-vdW": 1.17}, {"member": "nPrCOOH [butanoic acid]", "note": "C₄H₇O₂* → C₄H₇O* + O*. Its cell is the wider one. This scission counts as the fastest, as its top is crossed far more often than any other loss is completed. In C₄H₇O₂* → C₄H₇O* + O* nothing was followed to the gas. Its products lie where the path ended, which may be far above their lowest places. So the molecule may decompose nearly as fast as it crosses that top. An acid's layer on a metal may also decompose by C–H scission, which wasn't searched, and so may go far sooner than this.", "r²SCAN+rVV10": 2.21, "rev-vdW-DF2": 2.19, "optB88-vdW": 2.2}, {"member": "tBuCOOH [pivalic acid]", "note": "C₅H₉O₂* → C₅H₉O* + O*. Its cell is the wider one. This scission counts as the fastest, as its top is crossed far more often than any other loss is completed. In C₅H₉O₂* → C₅H₉O* + O* nothing was followed to the gas. Its products lie where the path ended, which may be far above their lowest places. So the molecule may decompose nearly as fast as it crosses that top. An acid's layer on a metal may also decompose by C–H scission, which wasn't searched, and so may go far sooner than this.", "r²SCAN+rVV10": 1.76, "rev-vdW-DF2": 1.81, "optB88-vdW": 1.86}]}, {"quantity": "the fastest reaction's effective free-energy barrier G at 250 °C, in eV, such that its rate for a site is (kT/h) exp(−G/kT)", "methods_and_checks": ["Each member is the first loss from one small, full layer, of a molecule from its better-held half (or of the nearest pairs, for a disulfide). A molecule's going back as it came is left out of the losses by heat. Which sorts were searched depends on what lies near those molecules, such as a proton of the face's, so a difference between members may be their packings' doing. A lower path, or another reaction altogether, may exist. Plane-wave PAW DFT on slabs in the DFT code. Learned potentials proposed the structures, r²SCAN+rVV10 converged them, and any other method is a single point on those. Energies have no zero-point terms. The fastest of the searched reactions is taken for each member, by transition-state theory at 250 °C and 10 Pa, so its sort can change along the series. No rate can exceed the gas's collisions with a site. A star marks what is bound to the surface, and an amorphous face is one small patch, whose sites may not be typical. A product can fall back until its by-product leaves, or until a further step uses it up, which is assumed to take a second. An H atom that splits off an arriving molecule on a metal is assumed not to return. This method's transition states missed our check against measurements: r²SCAN+rVV10 put 18 of 19, mostly of small molecules on silicon and metals, lower against the gas than experiments do, and was off by 0.38 eV on average (76% of their mean size, or 3.7 decades in a rate at 250 °C), and rev-vdW-DF2 by 0.30 eV (59%). A second check judged r²SCAN+rVV10's mean errors by pass marks that we fixed beforehand. Its measurements are mostly of small molecules, and its desorptions mostly of weakly bound ones, near 200 K. The 55 free-energy barriers to desorption from metals were 22% off, mostly too high, which passes, but is no better than guessing one value for all (rev-vdW-DF2 was 30% off, mostly too low, and misses). Without Au and Ag r²SCAN+rVV10's error is 32%, which would miss. The 31 on bare oxides and graphite were 18% off, which passes (rev-vdW-DF2 was 29% off, and misses). The 20 prefactors of desorption were 1.5 decades off, mostly too high, which only just passes, but is no better than guessing one value for all. The 16 free-energy barriers to a first reaction on metals were 26% off, mostly too low, which misses (rev-vdW-DF2 was 26% off, mostly too low, and misses). The 14 free-energy barriers to a layer's decomposition on metals were 51% off, mostly too high, which misses, and is no better than guessing one value for all (rev-vdW-DF2 was 50% off, and misses). The worst was four times too high, in a perfect layer that left its fragments no free site, and 3 more layers gave no value. The 10 chances that a precursor reacts at a collision were 4.2 decades off, too high in 8, which misses, and is no better than guessing one value for all (rev-vdW-DF2 was 4.0 decades off, too high in 8, and misses). About half of those references are our estimates from the dose that saturates a face, whereas the calculation is for its best site. The 12 chances that H₂ or CH₄ reacts at a collision with a metal were 1.6 decades off, too high in 12, which passes (rev-vdW-DF2 was 1.0 decades off, too high in 10, and passes). The 43 full layers' densities were 27% off, which misses. On metals the outcome was right for 42 of 43 molecules that react on heating, and 18 of 27 that leave whole, which misses. Another 5 of its slowest cases hadn't ended. No rate was checked for a precursor of Mo, Ru or Hf, on a native oxide, or for any precursor on a layer. These are calculated steps on ideal slabs, and no forecast of whether or where a film grows, even where the methods agree. A rule that we built on such steps called 22 of 50 published cases of selective deposition rightly (44%), where always saying “no selectivity” gets 25."], "members": [{"member": "AcOH [acetic acid]", "note": "C₂H₃O₂* → C₂H₃O* + O*. No value is given, since a reaction is crossed far faster than any lasts, so that the rate would rest on what happens next. Its cell is the wider one. This scission counts as the fastest, as its top is crossed far more often than any other loss is completed. In C₂H₃O₂* → C₂H₃O* + O* nothing was followed to the gas. Its products lie where the path ended, which may be far above their lowest places. So the molecule may decompose nearly as fast as it crosses that top. An acid's layer on a metal may also decompose by C–H scission, which wasn't searched, and so may go far sooner than this. At the top of C₂H₃O₂* → CH₃* + CO₂ one of the face's Cu atoms is pulled 3.0 Å out of it. The top's energy includes that, so it isn't the reaction's on a flat face."}, {"member": "BuNH₂ [butylamine]", "note": "C₄H₁₀N* → C₄H₉N + H*. In r²SCAN+rVV10 its products lie 0.41 eV above that top, which can matter more to its rate. In r²SCAN+rVV10 that rate is 10^3.7 s⁻¹. Its cell is the wider one. In C₄H₁₀N* → C₄H₉* + HN* nothing was followed to the gas. Its products lie where the path ended, which may be far above their lowest places. So the molecule may decompose nearly as fast as it crosses that top.", "r²SCAN+rVV10": 0.97, "rev-vdW-DF2": 0.94, "optB88-vdW": 0.99}, {"member": "BuPO₃H₂ [butylphosphonic acid]", "note": "C₄H₁₀O₃P* → C₄H₁₀O₂P* + O*. No value is given, since a reaction is crossed far faster than any lasts, so that the rate would rest on what happens next. Its cell is the wider one. In C₄H₁₀O₃P* → C₄H₁₀O₂P* + O* nothing was followed to the gas. Its products lie where the path ended, which may be far above their lowest places. So the molecule may decompose nearly as fast as it crosses that top. In C₄H₁₀O₃P* → C₄H₉* + HO₃P* nothing was followed to the gas. Its products lie where the path ended, which may be far above their lowest places. So the molecule may decompose nearly as fast as it crosses that top. An acid's layer on a metal may also decompose by C–H scission, which wasn't searched, and so may go far sooner than this. At the top of C₄H₁₀O₃P* → C₄H₉* + HO₃P* one of the face's Cu atoms is pulled 2.8 Å out of it. The top's energy includes that, so it isn't the reaction's on a flat face."}, {"member": "BuSH [butanethiol]", "note": "C₄H₉S* → C₄H₉* + S*. No value is given, since a reaction is crossed far faster than any lasts, so that the rate would rest on what happens next. Its cell is the wider one. This scission counts as the fastest, as its top is crossed far more often than any other loss is completed. In C₄H₉S* → C₄H₉* + S* nothing was followed to the gas. Its products lie where the path ended, which may be far above their lowest places. So the molecule may decompose nearly as fast as it crosses that top."}, {"member": "CF₃COOH [trifluoroacetic acid]", "note": "C₂F₃O₂* → C₂F₃O* + O*. No value is given, since a reaction is crossed far faster than any lasts, so that the rate would rest on what happens next. Its cell is the wider one. This scission counts as the fastest, as its top is crossed far more often than any other loss is completed. In C₂F₃O₂* → C₂F₃O* + O* nothing was followed to the gas. Its products lie where the path ended, which may be far above their lowest places. So the molecule may decompose nearly as fast as it crosses that top. An acid's layer on a metal may also decompose by C–F scission, which wasn't searched, and so may go far sooner than this."}, {"member": "CF₃C₂H₄SH [3,3,3-trifluoropropanethiol]", "note": "C₃H₄F₃S* → C₃H₄F₃* + S*. No value is given, since a reaction is crossed far faster than any lasts, so that the rate would rest on what happens next. Its cell is the wider one. In C₃H₄F₃S* → C₃H₄F₃* + S* nothing was followed to the gas. Its products lie where the path ended, which may be far above their lowest places. So the molecule may decompose nearly as fast as it crosses that top."}, {"member": "EtI [iodoethane]", "note": "C₂H₅* → C₂H₄ + H*. In r²SCAN+rVV10 that rate is 10^6.5 s⁻¹. Its cell is the wider one.", "r²SCAN+rVV10": 0.68, "rev-vdW-DF2": 0.67, "optB88-vdW": 0.72}, {"member": "EtOH [ethanol]", "note": "C₂H₅O* → C₂H₄O + H*. In r²SCAN+rVV10 that rate is 10^4.9 s⁻¹. Its cell is the wider one. In C₂H₅O* → C₂H₅* + O* nothing was followed to the gas. Its products lie where the path ended, which may be far above their lowest places. So the molecule may decompose nearly as fast as it crosses that top.", "r²SCAN+rVV10": 0.85, "rev-vdW-DF2": 0.77, "optB88-vdW": 0.81}, {"member": "Et₂S [diethyl sulfide]", "note": "C₄H₉S* → C₄H₈S + H*. In r²SCAN+rVV10 its products lie 0.26 eV above that top, which can matter more to its rate. In r²SCAN+rVV10 that rate is 10^3.3 s⁻¹. Its cell is the wider one. Its molecules also rest on the face by a fully bonded N, O or S. Scissions at that atom weren't searched, so the layer may go far sooner than this.", "r²SCAN+rVV10": 1.01, "rev-vdW-DF2": 1.02, "optB88-vdW": 1.12}, {"member": "Et₂S₂ [diethyl disulfide]", "note": "C₂H₅S* → C₂H₅* + S*. No value is given, since a reaction is crossed far faster than any lasts, so that the rate would rest on what happens next. Its cell is the wider one. In C₂H₅S* → C₂H₅* + S* nothing was followed to the gas. Its products lie where the path ended, which may be far above their lowest places. So the molecule may decompose nearly as fast as it crosses that top."}, {"member": "HCOOH [formic acid]", "note": "CHO₂* → H* + CO₂. A stretch of its way has no located saddle, and a higher one may lie there. In r²SCAN+rVV10 that rate is 10^5.8 s⁻¹. Its cell is the wider one.", "r²SCAN+rVV10": 0.75, "rev-vdW-DF2": 0.65, "optB88-vdW": 0.7}, {"member": "HexSH [hexanethiol]", "note": "C₆H₁₃S* → C₆H₁₃* + S*. No value is given, since a reaction is crossed far faster than any lasts, so that the rate would rest on what happens next. Its cell is the wider one. In C₆H₁₃S* → C₆H₁₃* + S* nothing was followed to the gas. Its products lie where the path ended, which may be far above their lowest places. So the molecule may decompose nearly as fast as it crosses that top."}, {"member": "MeSH [methanethiol]", "note": "CH₃S* → CH₃* + S*. No value is given, since a reaction is crossed far faster than any lasts, so that the rate would rest on what happens next. Its cell is the wider one. In CH₃S* → CH₃* + S* nothing was followed to the gas. Its products lie where the path ended, which may be far above their lowest places. So the molecule may decompose nearly as fast as it crosses that top."}, {"member": "MeSO₃H [methanesulfonic acid]", "note": "CH₃O₃S* → CH₃O₂S* + O*. No value is given, since a reaction is crossed far faster than any lasts, so that the rate would rest on what happens next. Its cell is the wider one. In CH₃O₃S* → CH₃O₂S* + O* nothing was followed to the gas. Its products lie where the path ended, which may be far above their lowest places. So the molecule may decompose nearly as fast as it crosses that top. In CH₃O₃S* → CH₃* + O₃S* nothing was followed to the gas. Its products lie where the path ended, which may be far above their lowest places. So the molecule may decompose nearly as fast as it crosses that top. An acid's layer on a metal may also decompose by C–H scission, which wasn't searched, and so may go far sooner than this."}, {"member": "OctPO₃H₂ [octylphosphonic acid]", "note": "2 PC₈H₁₈O₃* → PC₈H₁₈O₂* + PC₈H₁₇O₃* + HO*. No value is given, since a reaction is crossed far faster than any lasts, so that the rate would rest on what happens next. Its cell is the wider one. In 2 PC₈H₁₈O₃* → PC₈H₁₈O₂* + PC₈H₁₇O₃* + HO* nothing was followed to the gas. Its products lie where the path ended, which may be far above their lowest places. So the molecule may decompose nearly as fast as it crosses that top. In C₈H₁₈O₃P* → C₈H₁₇* + HO₃P* nothing was followed to the gas. Its products lie where the path ended, which may be far above their lowest places. So the molecule may decompose nearly as fast as it crosses that top. An acid's layer on a metal may also decompose by C–H scission, which wasn't searched, and so may go far sooner than this. At the top of C₈H₁₈O₃P* → C₈H₁₇* + HO₃P* one of the face's Cu atoms is pulled 2.3 Å out of it. The top's energy includes that, so it isn't the reaction's on a flat face."}, {"member": "OctSH [1-octanethiol]", "note": "C₈H₁₇S* → C₈H₁₇* + S*. No value is given, since a reaction is crossed far faster than any lasts, so that the rate would rest on what happens next. Its cell is the wider one. In C₈H₁₇S* → C₈H₁₇* + S* nothing was followed to the gas. Its products lie where the path ended, which may be far above their lowest places. So the molecule may decompose nearly as fast as it crosses that top."}, {"member": "PhCOOH [benzoic acid]", "note": "C₇H₅O₂* → C₇H₅O* + O*. No value is given, since a reaction is crossed far faster than any lasts, so that the rate would rest on what happens next. Its cell is the wider one. In C₇H₅O₂* → C₇H₅O* + O* nothing was followed to the gas. Its products lie where the path ended, which may be far above their lowest places. So the molecule may decompose nearly as fast as it crosses that top. An acid's layer on a metal may also decompose by C–H scission, which wasn't searched, and so may go far sooner than this."}, {"member": "PhPO₃H₂ [phenylphosphonic acid]", "note": "2 PC₆H₆O₃* → PC₆H₆O₂* + PC₆H₅O₃* + HO*. No value is given, since a reaction is crossed far faster than any lasts, so that the rate would rest on what happens next. Its cell is the wider one. In 2 PC₆H₆O₃* → PC₆H₆O₂* + PC₆H₅O₃* + HO* nothing was followed to the gas. Its products lie where the path ended, which may be far above their lowest places. So the molecule may decompose nearly as fast as it crosses that top. An acid's layer on a metal may also decompose by C–H scission, which wasn't searched, and so may go far sooner than this."}, {"member": "PhSH [benzenethiol]", "note": "2 C₆H₅S* → (C₆H₅S)₂. Its top is no saddle, but a structure on the way that stands in for one, so it's rough. In r²SCAN+rVV10 its products lie 0.67 eV above that top, which can matter more to its rate. In r²SCAN+rVV10 that rate is 10^-6.0 s⁻¹. Its cell is the wider one. The layer is crowded, in that its weakest molecule gains 0.5 eV less than a lone one in r²SCAN+rVV10. Any one molecule's loss can relieve that, so a fast loss may only thin the layer.", "r²SCAN+rVV10": 1.97, "rev-vdW-DF2": 1.6, "optB88-vdW": 1.56}, {"member": "Si(nBu)(OH)₃ [butyltrihydroxysilane]", "note": "C₄H₁₁O₃Si* → C₄H₉* + H₂O₃Si*. No value is given, since a reaction is crossed far faster than any lasts, so that the rate would rest on what happens next. Its cell is the wider one. In C₄H₁₁O₃Si* → C₄H₉* + H₂O₃Si* nothing was followed to the gas. Its products lie where the path ended, which may be far above their lowest places. So the molecule may decompose nearly as fast as it crosses that top. "}, {"member": "Si(nPr)Cl₃ [trichloro(propyl)silane]", "note": "C₃H₇Cl₂Si* → C₃H₇* + Cl₂Si*. Its top has no imaginary vibration among the atoms that were moved, so it's very flat, or needs more of the face to move. No value is given, since a reaction is crossed far faster than any lasts, so that the rate would rest on what happens next. Its cell is the wider one. In C₃H₇Cl₂Si* → C₃H₇* + Cl₂Si* nothing was followed to the gas. Its products lie where the path ended, which may be far above their lowest places. So the molecule may decompose nearly as fast as it crosses that top."}, {"member": "SiH₃(nBu) [butylsilane]", "note": "SiC₄H₁₁* → C₄H₉* + SiH* + H*. A stretch of its way has no located saddle, and a higher one may lie there. Bonds other than its own changed too, and the energies include that. No value is given, since a reaction is crossed far faster than any lasts, so that the rate would rest on what happens next. Its cell is the wider one. In SiC₄H₁₁* → C₄H₉* + SiH* + H* nothing was followed to the gas. Its products lie where the path ended, which may be far above their lowest places. So the molecule may decompose nearly as fast as it crosses that top. At the top of SiC₄H₁₁* → C₄H₉* + SiH* + H* one of the face's Cu atoms is pulled 2.1 Å out of it. The top's energy includes that, so it isn't the reaction's on a flat face."}, {"member": "SiMe₂(nBu)(NMe₂) [butyl(dimethylamino)dimethylsilane]", "note": "C₈H₂₀NSi* → CH₂* + C₇H₁₈NSi*. Its top is the highest structure on the lowest way through all that DFT's search calculated, and may be no true saddle. Its top has no imaginary vibration among the atoms that were moved, so it's very flat, or needs more of the face to move. No value is given, since a reaction is crossed far faster than any lasts, so that the rate would rest on what happens next. Its cell is the wider one. In C₈H₂₀NSi* → CH₂* + C₇H₁₈NSi* nothing was followed to the gas. Its products were reached by no joined path, and may still lie far above their lowest places. So the molecule may decompose nearly as fast as it crosses that top. Only the scission of one of each molecule's Si–C bonds was searched. Its other bonds may part far sooner."}, {"member": "SiMe₂(nOct)(NMe₂) [(dimethylamino)dimethyl(octyl)silane]", "note": "C₁₂H₂₈NSi* → CH₂* + C₁₁H₂₆NSi*. The path rises to its products with no saddle. No value is given, since a reaction is crossed far faster than any lasts, so that the rate would rest on what happens next. Its cell is the wider one. In C₁₂H₂₈NSi* → CH₂* + C₁₁H₂₆NSi* nothing was followed to the gas. Its products lie where the path ended, which may be far above their lowest places. So the molecule may decompose nearly as fast as it crosses that top. Only the scission of one of each molecule's Si–C bonds was searched. Its other bonds may part far sooner. "}, {"member": "ethanedithiol [1,2-ethanedithiol]", "note": "C₂H₅S₂* → C₂H₅S* + S*. No value is given, since a reaction is crossed far faster than any lasts, so that the rate would rest on what happens next. Its cell is the wider one. This scission counts as the fastest, as its top is crossed far more often than any other loss is completed. The layer is crowded, in that its weakest molecule gains 0.3 eV less than a lone one in r²SCAN+rVV10. Any one molecule's loss can relieve that, so a fast loss may only thin the layer. In C₂H₅S₂* → C₂H₅S* + S* nothing was followed to the gas. Its products lie where the path ended, which may be far above their lowest places. So the molecule may decompose nearly as fast as it crosses that top. At the top of C₂H₅S₂* → C₂H₅S* + S* one of the face's Cu atoms is pulled 1.6 Å out of it. The top's energy includes that, so it isn't the reaction's on a flat face."}, {"member": "iPrOH [isopropanol]", "note": "C₃H₇O* → C₃H₆O + H*. In r²SCAN+rVV10 that rate is 10^4.0 s⁻¹. Its cell is the wider one. In C₃H₇O* → C₃H₇* + O* nothing was followed to the gas. Its products lie where the path ended, which may be far above their lowest places. So the molecule may decompose nearly as fast as it crosses that top.", "r²SCAN+rVV10": 0.94, "rev-vdW-DF2": 0.88, "optB88-vdW": 0.93}, {"member": "nPrCOOH [butanoic acid]", "note": "C₄H₇O₂* → C₄H₇O* + O*. No value is given, since a reaction is crossed far faster than any lasts, so that the rate would rest on what happens next. Its cell is the wider one. This scission counts as the fastest, as its top is crossed far more often than any other loss is completed. In C₄H₇O₂* → C₄H₇O* + O* nothing was followed to the gas. Its products lie where the path ended, which may be far above their lowest places. So the molecule may decompose nearly as fast as it crosses that top. An acid's layer on a metal may also decompose by C–H scission, which wasn't searched, and so may go far sooner than this."}, {"member": "tBuCOOH [pivalic acid]", "note": "C₅H₉O₂* → C₅H₉O* + O*. No value is given, since a reaction is crossed far faster than any lasts, so that the rate would rest on what happens next. Its cell is the wider one. This scission counts as the fastest, as its top is crossed far more often than any other loss is completed. In C₅H₉O₂* → C₅H₉O* + O* nothing was followed to the gas. Its products lie where the path ended, which may be far above their lowest places. So the molecule may decompose nearly as fast as it crosses that top. An acid's layer on a metal may also decompose by C–H scission, which wasn't searched, and so may go far sooner than this."}]}]}